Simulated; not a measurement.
{"formula": "Sc5Ru", "space_group": "C2/m", "property": "Bader charges", "method": {"name": "r²SCAN, with Bader's analysis of the density", "program": "our DFT code", "known_error": "In our tests on over 100 crystals, our DFT code's and VASP's mean charges of an element differed by 0.01 e in the median, and by about 0.3 e at most, in perchlorates, where our DFT code's match a calculation with all the electrons."}, "notes": ["Sites are numbered by element in the order of the structure's list, and are given only where an element's atoms differ by 0.05 e or more.", "A Bader charge is not an oxidation state: in a salt it's usually smaller, and in an alloy it also counts how the atoms share the space.", "Our own script averages the atoms' charges, and gives any maximum of the density on a bond between two like atoms of a non-metal or metalloid to those atoms.", "Electrons between the atoms, as in an electride, count as an atom's unless the density has a maximum there.", "The remaining notes are on the crystal's structure and ground state.", "r²SCAN can give a metal moments that are too large, or that the real one lacks, and can choose the wrong order."], "structure": {"cell": {"a": 11.196, "b": 3.312, "c": 7.728, "beta": 111.51}, "sites": [["Sc", "2a", 0, 0, 0], ["Sc", "4i", 0.3355, 0, 0.2106], ["Sc", "4i", 0.3651, 0, 0.6309], ["Ru", "2c", 0, 0, 0.5]], "relaxed_in": "r²SCAN", "starting_structure": "a calculated one from the Alexandria database"}, "values": {"mean_charges_e": {"Sc": 0.64, "Ru": -3.21}, "charges_of_unlike_sites_e": {"Sc1": 0.12, "Sc2": 0.79, "Sc3": 0.75}, "mean_basin_volumes_Å3": {"Sc": 19.5, "Ru": 36.0}}, "ground_state": {"method": "r²SCAN", "program": "our DFT code", "energy_above_hull_meV_per_atom": 33, "magnetic_order": "antiferromagnetic"}, "run_times": {"this_property": ["Our DFT code, r²SCAN single point with Bader charges (12 atoms, 400 k-points, spin-polarised): 16 min on 16 vCPUs (AMD EPYC)."]}}